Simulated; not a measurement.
{"formula": "Th2CH2", "space_group": "P-3m1", "property": "electric field gradients and quadrupole couplings", "method": {"name": "r²SCAN", "program": "dft", "known_error": "In our tests on 74 crystals, 83 quadrupole couplings of various elements lay typically 10% from the measured ones, and within 25% four times in five, though small ones can be far off."}, "notes": ["The gradients are for atoms at rest. Vzz is the tensor's principal value of largest size. A coupling is the size of eQVzz/h, for the isotope's tabulated quadrupole moment Q (Stone, IAEA, INDC(NDS)-0833, 2021).", "Spin–orbit coupling is left out, which can move the gradients at and beside Th. In our tests it moved some heavy elements' by next to nothing, and Bi's in Bi₂Se₃ by over half.", "We haven't compared a gradient at Th with measurement, so the known error doesn't cover it.", "Our tests had no ²H. Where water or a CH₃, NH₃ or NH₄ group turns, a measured coupling is an average, and can be far smaller."], "caution": "Some of these results are doubtful; see the notes after them.", "structure": {"cell": {"a": 3.814, "c": 6.313}, "sites": [["Th", "2d", "1/3", "2/3", 0.2314], ["C", "1a", 0, 0, 0], ["H", "2d", "1/3", "2/3", 0.6174]], "relaxed_in": "r²SCAN", "starting_structure": "a calculated one from the Alexandria database"}, "values": {"sites": {"Th": {"Vzz_1e21_V_per_m2": 3.1, "asymmetry": 0.0, "isotope": "229Th", "quadrupole_coupling_size_MHz": 233, "highest_NQR_line_MHz": 69.9}, "C": {"Vzz_1e21_V_per_m2": -0.31, "asymmetry": 0.0}, "H": {"Vzz_1e21_V_per_m2": 0.0}}}, "ground_state": {"method": "r²SCAN", "program": "dft", "energy_above_hull_meV_per_atom": 0, "magnetic_order": "none"}, "notes_on_the_results": {"notes": ["At H, Vzz is under 0.005 in size, and is counted as zero.", "At Th and C, a coarser mesh of k-points may change the gradient by up to a quarter, or by 0.04 × 10²¹ V/m² where it is small."]}, "run_times": {"this_property": ["r²SCAN single point with electric field gradients (5 atoms, 5,733 k-points): 4 s on 16 vCPUs (AMD EPYC).", "r²SCAN single point with electric field gradients (5 atoms, 2,890 k-points): 7 s on 4 vCPUs (AMD EPYC).", "Together these used 92 vCPU-seconds."]}}